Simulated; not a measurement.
{"series": "Wet etching of Si(SiH₃)₃–SiH₃, with 3 further water molecules", "what_changes": "the etchant", "about": "These values are gathered from the members' own records, and the series may have further members that aren't given here. A pair of members is compared in the methods that have both. The methods disagree on it if two put it in opposite orders, each by more than any stated margin, and it's otherwise too close to tell if one is within that margin. Signs are counted likewise. A percentage is null where the mean size is within the margin. Agreement between methods doesn't show that they're right.", "quantities": [{"quantity": "the free-energy barrier at 25 °C, in kJ/mol, as the largest rise from the separate reactants, their complex or an intermediate", "methods_and_checks": ["Each cluster is a free molecule, whose name gives the bond that breaks after a dash, or as atoms 1 and 2 of its SMILES, and one step's rate isn't a film's etch rate. The functionals' values are def2-TZVPD single points by PySCF 2.15.1, in SMD water unless another continuum is named, on B3LYP-D4's structures, which a learned potential proposed, and with B3LYP-D4's vibrations. Any CCSD(T) is Psi4 1.11's DLPNO, with MP2's correction to the basis limit and ωB97M-V's solvation. The separate reactants are the cluster alone, and the etchant with its waters, each at 1 mol/L but for water, which is pure. Every method's barrier is along the path whose top is the lowest found by ωB97M-V, though it may start from a minimum beside that path, and every method's highest free energy is on that same path, which needn't be the lowest by the other methods. These calculations missed their check against measurements. ωB97M-V's barriers are 13 kJ/mol (17%) off on average for molecules in water, and order 49 of 53 clearly different pairs rightly, but its differences are about as far off as the measured ones are large. Against films' etch rates it's 27 kJ/mol (30%) off for Si, Ge and their compounds, and 44 (54%) too low for metals' oxides. It orders only 24 of 35 clear pairs of films rightly, and wrongly makes nitride faster than silica in dilute HF, and Ge slower than Si in H₂O₂.", {"for": ["OH⁻", "H₃O⁺ (hydrolysis)", "water, helped by H₃PO₄", "water, helped by NH₃", "OH⁻ with N(CH₃)₄⁺"], "about": "Water's own path also runs in such a bath, so a barrier above water's doesn't mean that this etchant slows the step."}, {"for": ["H₃O⁺ (hydrolysis)"], "about": "H₃O⁺ has to stay beside the bond, and one of its own few waters attacks, so its barrier is probably higher than in a bath. "}, {"for": ["HF with H₃O⁺", "F⁻ with NH₄⁺", "HF₂⁻ with NH₄⁺", "OH⁻ with N(CH₃)₄⁺", "H₂O₂ with HF, as an oxidant", "H₂O₂ with F⁻, as an oxidant", "H₂O₂ with NH₃, as an oxidant", "H₂O₂ with HCl, as an oxidant", "peracetic acid with HF, as an oxidant", "H₂SO₅, as an oxidant"], "about": "The etchant's parts start together, and the cost of bringing them together from a dilute bath is left out."}, {"for": ["H₂O₂, as an oxidant", "HO₂⁻, as an oxidant", "peracetic acid, as an oxidant", "H₂O₂ with HF, as an oxidant", "H₂O₂ with F⁻, as an oxidant", "H₂O₂ with NH₃, as an oxidant", "H₂O₂ with HCl, as an oxidant", "peracetic acid with HF, as an oxidant", "H₂SO₅, as an oxidant"], "about": "In our oxidations by peroxides, ωB97M-V is on average 14 kJ/mol (about 12% of the barrier) above CCSD(T) at 100 highest saddles whose O–O is over 1.7 Å, by up to 49, but on average level with it at 292 shorter ones. So a barrier with a long O–O is probably too high, and its choice between two mechanisms with unlike O–O lengths is unreliable."}, {"for": ["H₂O₂, as an oxidant", "HO₂⁻, as an oxidant", "peracetic acid, as an oxidant", "H₂O₂ with HF, as an oxidant", "H₂O₂ with F⁻, as an oxidant", "H₂O₂ with NH₃, as an oxidant", "H₂O₂ with HCl, as an oxidant", "peracetic acid with HF, as an oxidant", "H₂SO₅, as an oxidant", "ClO⁻, as an oxidant"], "about": "The products' complex is the lowest oxidised form that was found, which may lie further steps beyond the last saddle."}, {"for": ["ClO⁻, as an oxidant"], "about": "The search sought only the transfer of the oxidant's O, and not of its Cl, which may be much faster."}], "members": [{"member": "water", "note": "Direct.", "ωB97M-V": 155.4, "PBE0-D3(BJ)": 151.0, "r²SCAN-D4": 150.6, "LC-ωPBE-D3(BJ)": 167.7, "ωB97M-V in C-PCM": 168.0}, {"member": "OH⁻", "note": "Associative.", "ωB97M-V": 57.7, "PBE0-D3(BJ)": 63.3, "r²SCAN-D4": 54.1, "LC-ωPBE-D3(BJ)": 77.0, "ωB97M-V in C-PCM": 51.6}, {"member": "H₃O⁺ (hydrolysis)", "note": "Dissociative.", "ωB97M-V": 212.4, "PBE0-D3(BJ)": 208.3, "r²SCAN-D4": 202.2, "LC-ωPBE-D3(BJ)": 216.9, "ωB97M-V in C-PCM": 207.9}, {"member": "HF", "note": "Associative.", "ωB97M-V": 142.1, "PBE0-D3(BJ)": 147.4, "r²SCAN-D4": 146.5, "LC-ωPBE-D3(BJ)": 156.8, "ωB97M-V in C-PCM": 158.4}, {"member": "F⁻", "note": "Direct.", "ωB97M-V": 128.7, "PBE0-D3(BJ)": 137.7, "r²SCAN-D4": 133.1, "LC-ωPBE-D3(BJ)": 153.9, "CCSD(T)": 143.3, "ωB97M-V in C-PCM": 126.9}, {"member": "HF₂⁻", "note": "Associative.", "ωB97M-V": 139.7, "PBE0-D3(BJ)": 151.3, "r²SCAN-D4": 143.1, "LC-ωPBE-D3(BJ)": 161.3, "ωB97M-V in C-PCM": 141.4}, {"member": "HF with H₃O⁺", "note": "Direct. Its zero leaves out the coming together of HF and H₃O⁺ from a dilute bath, whose free energy is +21 kJ/mol by ωB97M-V at 1 mol/L, from three waters round each.", "ωB97M-V": 170.5, "PBE0-D3(BJ)": 178.2, "r²SCAN-D4": 176.4, "LC-ωPBE-D3(BJ)": 186.5, "ωB97M-V in C-PCM": 193.1}, {"member": "F⁻ with NH₄⁺", "note": "Direct. Its zero leaves out the coming together of F⁻ and NH₄⁺ from a dilute bath, whose free energy is −6 kJ/mol by ωB97M-V at 1 mol/L, from three waters round each.", "ωB97M-V": 143.2, "PBE0-D3(BJ)": 153.3, "r²SCAN-D4": 152.9, "LC-ωPBE-D3(BJ)": 169.2, "ωB97M-V in C-PCM": 140.5}, {"member": "HF₂⁻ with NH₄⁺", "note": "Direct. Its zero leaves out the coming together of HF₂⁻ and NH₄⁺ from a dilute bath, whose free energy is +11 kJ/mol by ωB97M-V at 1 mol/L, from three waters round each.", "ωB97M-V": 135.7, "PBE0-D3(BJ)": 145.7, "r²SCAN-D4": 143.4, "LC-ωPBE-D3(BJ)": 153.3, "ωB97M-V in C-PCM": 143.4}, {"member": "water, helped by H₃PO₄", "note": "Associative.", "ωB97M-V": 173.4, "PBE0-D3(BJ)": 164.9, "r²SCAN-D4": 164.9, "LC-ωPBE-D3(BJ)": 182.3, "ωB97M-V in C-PCM": 189.0}, {"member": "water, helped by NH₃", "note": "Associative.", "ωB97M-V": 110.5, "PBE0-D3(BJ)": 106.6, "r²SCAN-D4": 107.6, "LC-ωPBE-D3(BJ)": 121.9, "ωB97M-V in C-PCM": 112.8}, {"member": "OH⁻ with N(CH₃)₄⁺", "note": "Associative. Its zero leaves out the coming together of C₄H₁₂N⁺ and OH⁻ from a dilute bath, whose free energy is +6 kJ/mol by ωB97M-V at 1 mol/L, from three waters round each.", "ωB97M-V": 59.4, "PBE0-D3(BJ)": 64.2, "r²SCAN-D4": 65.3, "LC-ωPBE-D3(BJ)": 77.9, "ωB97M-V in C-PCM": 54.9}, {"member": "NH₂O⁻", "note": "Associative.", "ωB97M-V": 96.4, "PBE0-D3(BJ)": 105.4, "r²SCAN-D4": 100.0, "LC-ωPBE-D3(BJ)": 115.4, "ωB97M-V in C-PCM": 92.4}, {"member": "H₂O₂, as an oxidant", "note": "Oxidation in several steps.", "ωB97M-V": 128.5, "PBE0-D3(BJ)": 115.2, "r²SCAN-D4": 87.5, "LC-ωPBE-D3(BJ)": 148.1, "ωB97M-V in C-PCM": 140.7}, {"member": "HO₂⁻, as an oxidant", "note": "Oxidation in several steps. Its record lists a doubt.", "ωB97M-V": 50.7, "PBE0-D3(BJ)": 60.2, "LC-ωPBE-D3(BJ)": 86.1, "ωB97M-V in C-PCM": 44.5}, {"member": "peracetic acid, as an oxidant", "note": "Oxidation in one step.", "ωB97M-V": 108.0, "PBE0-D3(BJ)": 96.6, "r²SCAN-D4": 69.3, "LC-ωPBE-D3(BJ)": 126.6, "ωB97M-V in C-PCM": 127.4}, {"member": "H₂O₂ with HF, as an oxidant", "note": "Oxidation in several steps. Its zero leaves out the coming together of HF and H₂O₂ from a dilute bath, whose free energy is +10 kJ/mol by ωB97M-V at 1 mol/L, from three waters round each.", "ωB97M-V": 117.3, "PBE0-D3(BJ)": 115.2, "LC-ωPBE-D3(BJ)": 149.3, "ωB97M-V in C-PCM": 132.8}, {"member": "H₂O₂ with F⁻, as an oxidant", "note": "Oxidation in several steps. Its zero leaves out the coming together of F⁻ and H₂O₂ from a dilute bath, whose free energy is −6 kJ/mol by ωB97M-V at 1 mol/L, from three waters round each.", "ωB97M-V": 103.6, "PBE0-D3(BJ)": 102.9, "r²SCAN-D4": 81.3, "LC-ωPBE-D3(BJ)": 145.7, "ωB97M-V in C-PCM": 101.9}, {"member": "H₂O₂ with NH₃, as an oxidant", "note": "Oxidation in several steps. Its zero leaves out the coming together of NH₃ and H₂O₂ from a dilute bath, whose free energy is +3 kJ/mol by ωB97M-V at 1 mol/L, from three waters round each. Its record lists a doubt.", "ωB97M-V": 76.2, "PBE0-D3(BJ)": 68.6, "r²SCAN-D4": 59.4, "LC-ωPBE-D3(BJ)": 98.8, "ωB97M-V in C-PCM": 81.6}, {"member": "H₂O₂ with HCl, as an oxidant", "note": "Oxidation in one step. Its zero leaves out the coming together of Cl⁻, H₃O⁺ and H₂O₂ from a dilute bath, whose free energy is +42 kJ/mol by ωB97M-V at 1 mol/L, from three waters round each. Its record lists a doubt.", "ωB97M-V": 127.7, "PBE0-D3(BJ)": 120.5, "LC-ωPBE-D3(BJ)": 144.7, "ωB97M-V in C-PCM": 133.9}, {"member": "peracetic acid with HF, as an oxidant", "note": "Oxidation in several steps. Its zero leaves out the coming together of C₂H₄O₃ and HF from a dilute bath, whose free energy is +7 kJ/mol by ωB97M-V at 1 mol/L, from three waters round each. Its record lists a doubt.", "ωB97M-V": 111.5, "PBE0-D3(BJ)": 104.7, "LC-ωPBE-D3(BJ)": 127.0, "ωB97M-V in C-PCM": 127.7}, {"member": "H₂SO₅, as an oxidant", "note": "Oxidation in one step. Its zero leaves out the coming together of HSO₅⁻ and H₃O⁺ from a dilute bath, whose free energy is +20 kJ/mol by ωB97M-V at 1 mol/L, from three waters round each. Its record lists a doubt.", "ωB97M-V": 132.6, "PBE0-D3(BJ)": 119.2, "LC-ωPBE-D3(BJ)": 146.7, "ωB97M-V in C-PCM": 150.1}, {"member": "ClO⁻, as an oxidant", "note": "Oxidation in several steps.", "ωB97M-V": 53.7, "PBE0-D3(BJ)": 49.7, "r²SCAN-D4": 41.4, "LC-ωPBE-D3(BJ)": 74.1, "ωB97M-V in C-PCM": 52.0}]}, {"quantity": "the path's highest free energy above the separate reactants at 25 °C, in kJ/mol", "methods_and_checks": ["Each cluster is a free molecule, whose name gives the bond that breaks after a dash, or as atoms 1 and 2 of its SMILES, and one step's rate isn't a film's etch rate. The functionals' values are def2-TZVPD single points by PySCF 2.15.1, in SMD water unless another continuum is named, on B3LYP-D4's structures, which a learned potential proposed, and with B3LYP-D4's vibrations. Any CCSD(T) is Psi4 1.11's DLPNO, with MP2's correction to the basis limit and ωB97M-V's solvation. The separate reactants are the cluster alone, and the etchant with its waters, each at 1 mol/L but for water, which is pure. Every method's barrier is along the path whose top is the lowest found by ωB97M-V, though it may start from a minimum beside that path, and every method's highest free energy is on that same path, which needn't be the lowest by the other methods. These calculations missed their check against measurements. ωB97M-V's barriers are 13 kJ/mol (17%) off on average for molecules in water, and order 49 of 53 clearly different pairs rightly, but its differences are about as far off as the measured ones are large. Against films' etch rates it's 27 kJ/mol (30%) off for Si, Ge and their compounds, and 44 (54%) too low for metals' oxides. It orders only 24 of 35 clear pairs of films rightly, and wrongly makes nitride faster than silica in dilute HF, and Ge slower than Si in H₂O₂.", {"for": ["OH⁻", "H₃O⁺ (hydrolysis)", "water, helped by H₃PO₄", "water, helped by NH₃", "OH⁻ with N(CH₃)₄⁺"], "about": "Water's own path also runs in such a bath, so a barrier above water's doesn't mean that this etchant slows the step."}, {"for": ["H₃O⁺ (hydrolysis)"], "about": "H₃O⁺ has to stay beside the bond, and one of its own few waters attacks, so its barrier is probably higher than in a bath. "}, {"for": ["HF with H₃O⁺", "F⁻ with NH₄⁺", "HF₂⁻ with NH₄⁺", "OH⁻ with N(CH₃)₄⁺", "H₂O₂ with HF, as an oxidant", "H₂O₂ with F⁻, as an oxidant", "H₂O₂ with NH₃, as an oxidant", "H₂O₂ with HCl, as an oxidant", "peracetic acid with HF, as an oxidant", "H₂SO₅, as an oxidant"], "about": "The etchant's parts start together, and the cost of bringing them together from a dilute bath is left out."}, {"for": ["H₂O₂, as an oxidant", "HO₂⁻, as an oxidant", "peracetic acid, as an oxidant", "H₂O₂ with HF, as an oxidant", "H₂O₂ with F⁻, as an oxidant", "H₂O₂ with NH₃, as an oxidant", "H₂O₂ with HCl, as an oxidant", "peracetic acid with HF, as an oxidant", "H₂SO₅, as an oxidant"], "about": "In our oxidations by peroxides, ωB97M-V is on average 14 kJ/mol (about 12% of the barrier) above CCSD(T) at 100 highest saddles whose O–O is over 1.7 Å, by up to 49, but on average level with it at 292 shorter ones. So a barrier with a long O–O is probably too high, and its choice between two mechanisms with unlike O–O lengths is unreliable."}, {"for": ["H₂O₂, as an oxidant", "HO₂⁻, as an oxidant", "peracetic acid, as an oxidant", "H₂O₂ with HF, as an oxidant", "H₂O₂ with F⁻, as an oxidant", "H₂O₂ with NH₃, as an oxidant", "H₂O₂ with HCl, as an oxidant", "peracetic acid with HF, as an oxidant", "H₂SO₅, as an oxidant", "ClO⁻, as an oxidant"], "about": "The products' complex is the lowest oxidised form that was found, which may lie further steps beyond the last saddle."}, {"for": ["ClO⁻, as an oxidant"], "about": "The search sought only the transfer of the oxidant's O, and not of its Cl, which may be much faster."}], "members": [{"member": "water", "ωB97M-V": 155.4, "PBE0-D3(BJ)": 151.0, "r²SCAN-D4": 150.6, "LC-ωPBE-D3(BJ)": 167.7, "ωB97M-V in C-PCM": 168.0}, {"member": "OH⁻", "ωB97M-V": 57.7, "PBE0-D3(BJ)": 63.3, "r²SCAN-D4": 54.1, "LC-ωPBE-D3(BJ)": 77.0, "ωB97M-V in C-PCM": 51.6}, {"member": "H₃O⁺ (hydrolysis)", "ωB97M-V": 212.4, "PBE0-D3(BJ)": 208.3, "r²SCAN-D4": 202.2, "LC-ωPBE-D3(BJ)": 216.9, "ωB97M-V in C-PCM": 207.9}, {"member": "HF", "ωB97M-V": 142.1, "PBE0-D3(BJ)": 147.4, "r²SCAN-D4": 146.5, "LC-ωPBE-D3(BJ)": 156.8, "ωB97M-V in C-PCM": 158.4}, {"member": "F⁻", "ωB97M-V": 128.7, "PBE0-D3(BJ)": 137.7, "r²SCAN-D4": 133.1, "LC-ωPBE-D3(BJ)": 153.9, "CCSD(T)": 143.3, "ωB97M-V in C-PCM": 126.9}, {"member": "HF₂⁻", "ωB97M-V": 139.7, "PBE0-D3(BJ)": 151.3, "r²SCAN-D4": 143.1, "LC-ωPBE-D3(BJ)": 161.3, "ωB97M-V in C-PCM": 141.4}, {"member": "HF with H₃O⁺", "ωB97M-V": 170.5, "PBE0-D3(BJ)": 178.2, "r²SCAN-D4": 176.4, "LC-ωPBE-D3(BJ)": 186.5, "ωB97M-V in C-PCM": 193.1}, {"member": "F⁻ with NH₄⁺", "ωB97M-V": 143.2, "PBE0-D3(BJ)": 153.3, "r²SCAN-D4": 152.9, "LC-ωPBE-D3(BJ)": 169.2, "ωB97M-V in C-PCM": 140.5}, {"member": "HF₂⁻ with NH₄⁺", "ωB97M-V": 135.7, "PBE0-D3(BJ)": 145.7, "r²SCAN-D4": 143.4, "LC-ωPBE-D3(BJ)": 153.3, "ωB97M-V in C-PCM": 143.4}, {"member": "water, helped by H₃PO₄", "ωB97M-V": 173.4, "PBE0-D3(BJ)": 164.9, "r²SCAN-D4": 164.9, "LC-ωPBE-D3(BJ)": 182.3, "ωB97M-V in C-PCM": 189.0}, {"member": "water, helped by NH₃", "ωB97M-V": 110.5, "PBE0-D3(BJ)": 106.6, "r²SCAN-D4": 107.6, "LC-ωPBE-D3(BJ)": 121.9, "ωB97M-V in C-PCM": 112.8}, {"member": "OH⁻ with N(CH₃)₄⁺", "ωB97M-V": 59.4, "PBE0-D3(BJ)": 64.2, "r²SCAN-D4": 65.3, "LC-ωPBE-D3(BJ)": 77.9, "ωB97M-V in C-PCM": 54.9}, {"member": "NH₂O⁻", "ωB97M-V": 96.4, "PBE0-D3(BJ)": 105.4, "r²SCAN-D4": 100.0, "LC-ωPBE-D3(BJ)": 115.4, "ωB97M-V in C-PCM": 92.4}, {"member": "H₂O₂, as an oxidant", "ωB97M-V": 128.5, "PBE0-D3(BJ)": 115.2, "r²SCAN-D4": 87.5, "LC-ωPBE-D3(BJ)": 148.1, "ωB97M-V in C-PCM": 140.7}, {"member": "HO₂⁻, as an oxidant", "ωB97M-V": 50.7, "PBE0-D3(BJ)": 60.2, "LC-ωPBE-D3(BJ)": 86.1, "ωB97M-V in C-PCM": 44.5}, {"member": "peracetic acid, as an oxidant", "ωB97M-V": 108.0, "PBE0-D3(BJ)": 96.6, "r²SCAN-D4": 69.3, "LC-ωPBE-D3(BJ)": 126.6, "ωB97M-V in C-PCM": 127.4}, {"member": "H₂O₂ with HF, as an oxidant", "ωB97M-V": 117.3, "PBE0-D3(BJ)": 115.2, "LC-ωPBE-D3(BJ)": 149.3, "ωB97M-V in C-PCM": 132.8}, {"member": "H₂O₂ with F⁻, as an oxidant", "ωB97M-V": 103.6, "PBE0-D3(BJ)": 102.9, "r²SCAN-D4": 81.3, "LC-ωPBE-D3(BJ)": 145.7, "ωB97M-V in C-PCM": 101.9}, {"member": "H₂O₂ with NH₃, as an oxidant", "ωB97M-V": 76.2, "PBE0-D3(BJ)": 68.6, "r²SCAN-D4": 59.4, "LC-ωPBE-D3(BJ)": 98.8, "ωB97M-V in C-PCM": 81.6}, {"member": "H₂O₂ with HCl, as an oxidant", "ωB97M-V": 127.7, "PBE0-D3(BJ)": 120.5, "LC-ωPBE-D3(BJ)": 144.7, "ωB97M-V in C-PCM": 133.9}, {"member": "peracetic acid with HF, as an oxidant", "ωB97M-V": 111.5, "PBE0-D3(BJ)": 104.7, "LC-ωPBE-D3(BJ)": 127.0, "ωB97M-V in C-PCM": 127.7}, {"member": "H₂SO₅, as an oxidant", "ωB97M-V": 132.6, "PBE0-D3(BJ)": 119.2, "LC-ωPBE-D3(BJ)": 146.7, "ωB97M-V in C-PCM": 150.1}, {"member": "ClO⁻, as an oxidant", "ωB97M-V": 53.7, "PBE0-D3(BJ)": 49.7, "r²SCAN-D4": 41.4, "LC-ωPBE-D3(BJ)": 74.1, "ωB97M-V in C-PCM": 52.0}]}, {"quantity": "the free energy of the whole reaction with the neutral reagent, between separate molecules with no explicit water at 25 °C, in kJ/mol", "methods_and_checks": ["Each cluster is a free molecule, whose name gives the bond that breaks after a dash, or as atoms 1 and 2 of its SMILES, and one step's rate isn't a film's etch rate. The functionals' values are def2-TZVPD single points by PySCF 2.15.1, in SMD water unless another continuum is named, on B3LYP-D4's structures, which a learned potential proposed, and with B3LYP-D4's vibrations. Any CCSD(T) is Psi4 1.11's DLPNO, with MP2's correction to the basis limit and ωB97M-V's solvation. The separate reactants are the cluster alone, and the etchant with its waters, each at 1 mol/L but for water, which is pure.", "Against eight measured equilibria, ωB97M-V's net reactions are 28 kJ/mol (109%) too favourable for the four in which HF replaces a borate's OH, and 6 (47%) off on average for the rest.", {"for": ["HF"], "about": "Against the NBS tables (Wagman et al., J. Phys. Chem. Ref. Data 11, Suppl. 2, 1982), ωB97M-V in SMD hydrates a lone HF 14 kJ/mol (43%) too weakly, and a water 4 kJ/mol (16%) too strongly, which by itself makes the side with HF too high."}], "members": [{"member": "water", "ωB97M-V": -47.2, "PBE0-D3(BJ)": -25.9, "r²SCAN-D4": -39.5, "LC-ωPBE-D3(BJ)": -32.0, "CCSD(T)": -39.0, "ωB97M-V in C-PCM": -51.3}, {"member": "HF", "ωB97M-V": -78.7, "PBE0-D3(BJ)": -54.5, "r²SCAN-D4": -71.6, "LC-ωPBE-D3(BJ)": -61.7, "CCSD(T)": -69.8, "ωB97M-V in C-PCM": -79.9}, {"member": "H₂O₂, as an oxidant", "ωB97M-V": -464.9, "PBE0-D3(BJ)": -438.6, "r²SCAN-D4": -451.6, "LC-ωPBE-D3(BJ)": -453.8, "CCSD(T)": -471.8, "ωB97M-V in C-PCM": -466.9}, {"member": "peracetic acid, as an oxidant", "ωB97M-V": -468.3, "PBE0-D3(BJ)": -439.6, "r²SCAN-D4": -445.5, "LC-ωPBE-D3(BJ)": -458.2, "CCSD(T)": -472.4, "ωB97M-V in C-PCM": -468.4}, {"member": "H₂SO₅, as an oxidant", "ωB97M-V": -487.1, "PBE0-D3(BJ)": -460.7, "r²SCAN-D4": -466.2, "LC-ωPBE-D3(BJ)": -479.5, "CCSD(T)": -491.6, "ωB97M-V in C-PCM": -488.2}], "agreement": {"margin": 4.0, "all methods": {"on_each_member's_sign": {"agree": 5, "disagree": 0}, "on_each_pair's_order": {"agree": 9, "disagree": 1}}, "PBE0-D3(BJ) against ωB97M-V": {"on_each_member's_sign": {"agree": 5, "disagree": 0}, "on_each_pair's_order": {"agree": 9, "disagree": 0, "too_close_to_tell": 1}, "mean_difference": 25.4, "mean_absolute_difference_as_percent_of_the_mean_size": 8.2, "mean_absolute_difference_in_changes_between_members_as_percent_of_their_mean_size": 1.3}, "r²SCAN-D4 against ωB97M-V": {"on_each_member's_sign": {"agree": 5, "disagree": 0}, "on_each_pair's_order": {"agree": 9, "disagree": 0, "too_close_to_tell": 1}, "mean_difference": 14.4, "mean_absolute_difference_as_percent_of_the_mean_size": 4.6, "mean_absolute_difference_in_changes_between_members_as_percent_of_their_mean_size": 3.5}, "LC-ωPBE-D3(BJ) against ωB97M-V": {"on_each_member's_sign": {"agree": 5, "disagree": 0}, "on_each_pair's_order": {"agree": 9, "disagree": 0, "too_close_to_tell": 1}, "mean_difference": 12.2, "mean_absolute_difference_as_percent_of_the_mean_size": 3.9, "mean_absolute_difference_in_changes_between_members_as_percent_of_their_mean_size": 1.9}, "CCSD(T) against ωB97M-V": {"on_each_member's_sign": {"agree": 5, "disagree": 0}, "on_each_pair's_order": {"agree": 9, "disagree": 0, "too_close_to_tell": 1}, "mean_difference": 0.32, "mean_absolute_difference_as_percent_of_the_mean_size": 2.1, "mean_absolute_difference_in_changes_between_members_as_percent_of_their_mean_size": 3.5}, "ωB97M-V in C-PCM against ωB97M-V": {"on_each_member's_sign": {"agree": 5, "disagree": 0}, "on_each_pair's_order": {"agree": 9, "disagree": 0, "too_close_to_tell": 1}, "mean_difference": -1.7, "mean_absolute_difference_as_percent_of_the_mean_size": 0.5, "mean_absolute_difference_in_changes_between_members_as_percent_of_their_mean_size": 0.7}}}]}